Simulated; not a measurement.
{"formula": "Ge4SeS3", "space_group": "P-1", "property": "core-level shift in X-ray photoemission", "of": {"line": "Ge 3d", "reference": "germanium, in space group 227"}, "method": {"name": "r²SCAN without spin–orbit coupling, with a core electron taken out of one atom in a supercell of 64 atoms, and the valence electrons relaxed (ΔSCF). Our own script subtracts the reference crystal's result", "program": "VASP 6.6.1, with our DFT code and pydefect 0.10.1 for a charged supercell's images", "known_error": "In our tests on 31 lines of mostly covalent crystals with a gap and no oxygen or halogen, it missed the measured shifts by 0.3 eV on average, usually too high, and by about 0.9 in diamond, AlN and ZnS, while in ionic oxides most shifts were about 1 eV too high."}, "notes": ["The hole leaves the supercell charged. The screening part includes a correction of +0.17 eV for its periodic images, with the electrons' permittivity of 10.9 to 11.7 that our DFT code gives in r²SCAN.", "Counted from the valence band's top, as the known error's measurements of such crystals are too, a shift tells as much of that top as of the atom's charge. Counted from the Fermi level, as most spectra are, the line would lie higher by up to that top's real distance from the conduction band. The top is r²SCAN's, whose error differs between kinds of state, so a small shift between two crystals with unlike tops may be the functional's.", "The reference is counted from its valence band's top, so the shift is higher than it would be from its Fermi level, by up to its gap. The reference's hole is corrected for its periodic images, and that is subtracted with it.", "The sites of Ge are numbered as the structure lists them, and a value without a site is the mean over its atoms.", "A positive shift is a higher binding energy than the reference's. The initial-state part is from the level's depth in the ground state, and the screening part is positive where the hole is screened less well than in the reference. Satellites, vibrations and surfaces are left out.", "The level's depth is from the crystal's own cell, and the screening part from two runs of the supercell with the same settings, with the hole and without. There the hole's atom is a species of its own, and the others may have softer PAW files.", "The reference was calculated at its measured structure.", "The remaining notes are on the crystal's structure and ground state.", "The gap in r²SCAN+rVV10 is typically 20 to 30% too narrow, by our tests."], "values": {"binding_energy_from_the_valence_band_top_eV": 29.9, "binding_energy_shift_eV": 0.54, "initial_state_part_eV": 0.05, "screening_part_eV": 0.48, "binding_energy_from_the_valence_band_top_by_site_eV": {"Ge1": 29.89, "Ge2": 29.85, "Ge3": 29.86, "Ge4": 29.98}, "binding_energy_shift_by_site_eV": {"Ge1": 0.54, "Ge2": 0.49, "Ge3": 0.5, "Ge4": 0.62}, "initial_state_part_by_site_eV": {"Ge1": 0.07, "Ge2": 0.01, "Ge3": 0.02, "Ge4": 0.11}, "screening_part_by_site_eV": {"Ge1": 0.46, "Ge2": 0.48, "Ge3": 0.48, "Ge4": 0.51}, "counted_from": "the valence band's top", "reference_counted_from": "the valence band's top"}, "structure": {"cell": {"a": 5.772, "b": 5.772, "c": 11.264, "alpha": 101.97, "beta": 101.65, "gamma": 101.43}, "sites": [["Ge", "2i", 0.114, 0.2517, 0.117], ["Ge", "2i", 0.2436, 0.624, 0.6295], ["Ge", "2i", 0.2426, 0.8628, 0.3712], ["Ge", "2i", 0.3783, 0.2492, 0.8776], ["Se", "2i", 0.2989, 0.2984, 0.3498], ["S", "2i", 0.194, 0.2135, 0.6569], ["S", "2i", 0.2077, 0.6945, 0.1495], ["S", "2i", 0.2967, 0.8087, 0.8512]], "relaxed_in": "r²SCAN+rVV10", "starting_structure": "an ordered model of a disordered alloy, made by putting other elements into a structure from the Materials Project or the Crystallography Open Database and relaxing it with the learned potential PET-OMat"}, "ground_state": {"method": "r²SCAN+rVV10", "program": "our DFT code", "energy_above_hull_meV_per_atom": 27, "magnetic_order": "none"}, "run_times": {"this_property": ["Our DFT code, r²SCAN DFPT permittivity and Born charges with their ground state (16 atoms, 64 k-points, 120-point k-mesh for the density and further k-points of its own for the field's response): 2.3 min on 16 vCPUs (AMD EPYC).", "Our DFT code, r²SCAN DFPT permittivity and Born charges with their ground state (2 atoms, 9×9×9 k-mesh, further k-points of its own for the field's response): 6 s on 4 vCPUs (AMD EPYC).", "pydefect, image-charge correction, 2 runs: 3 s each on 4 vCPUs (AMD EPYC).", "Its runs, timed or not, include those on its reference."]}}